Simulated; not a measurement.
{"material": "amorphous SiO₂/largely crystalline HfO₂ with an oxide layer of 75% Zr and 25% Ta", "family": "dipole layers between amorphous silica and largely crystalline hafnia", "design": {"dopant": "Zr", "codopant": "Ta", "share": 25}, "added_cations_1e14_per_cm2": {"Ta": 1.81, "Zr": 5.44}, "method": "Learned potentials made this structure. NEP89 quenched the two films, and PET-MAD relaxed them, and then, with every mass set to 25 u, melted the middle of the stack at 5000 K, held it at 3200 K for 4.5 ps, cooled it to 1400 K in 9 ps and then to 100 K, and relaxed it. r²SCAN at 500 eV (PAW, Γ point, dipole correction) then relaxed it for up to 12 steps, towards 0.12 eV/Å. Atoms tagged 0 stayed where the potentials put them, and those tagged 2 moved as one body. The undoped stacks' and crystalline oxides' values were calculated beforehand in the DFT code, with the same PAW files. A threshold shift is the vacuum step of a blank, which is the same stack with a layer of HfO₂, less this stack's.", "check_against_measurements": "This method missed its check: for six elements, differences between mean shifts were 0.32 V off, where 0.25 was allowed and predicting no change gives 0.44. That supports a large change's direction, and not its size. The other quantities are unchecked. No measured shift was compared for Zr.", "limits": "There is no silicon channel, gate metal or fixed charge, and the layer was put at the interface by hand. The potentials have no explicit long-range electrostatics. PET-MAD's energies favour large dipoles more than r²SCAN's do, so it probably exaggerates differences between layers. The slab's free faces can set its gap. The melt's height is fixed by an assumed volume for each oxide, which the added thickness mostly repeats.", "note": "This is one small glass. Its step scatters from glass to glass by 0.6 to 1.2 V, depending on the layer, so only the mean of many is a prediction. A state's shares are as the DFT code divides it among the atoms, and another division would give other shares.", "zero_of_the_shifts": "The blank only adds HfO₂ to HfO₂, which should shift nothing, yet its vacuum step lies 0.26 ± 0.05 V from that of the stack with no layer, for an unknown cause. So the zero of these shifts is unsure by about that much, and those from the blank were mostly more negative than the measured ones. This layer's mean shift is negative from the blank and positive from the stack with no layer, so the calculation doesn't show which way it moves a threshold.", "threshold_shift_of_all_cells_V": {"mean": -0.126, "standard_error": 0.059, "cells": 127, "mean_from_the_stack_with_no_layer": 0.139}, "r2SCAN": {"vacuum_step_hafnia_less_silica_eV": -0.955, "slab_gap_eV": 3.477, "highest_filled_state_shares": {"O": 0.95, "Si": 0.0, "Hf": 0.05, "Ta": 0.0, "Zr": 0.0}, "lowest_empty_state_shares": {"O": 0.33, "Si": 0.0, "Hf": 0.08, "Ta": 0.02, "Zr": 0.57}, "threshold_shift_V": -0.565, "largest_force_left_eV_per_angstrom": 0.082, "dopants": {"Ta": {"effective_coordination_number": 4.83, "oxygen_bond_angstrom": 1.925, "share_of_its_oxygens_on_Si": 0.2, "share_of_its_oxygens_on_Hf": 0.5}, "Zr": {"effective_coordination_number": 4.83, "oxygen_bond_angstrom": 2.049, "share_of_its_oxygens_on_Si": 0.22, "share_of_its_oxygens_on_Hf": 0.65}}, "Si_O_Si_bridges": 43, "oxygens_on_one_Si": 10, "O_O_bonds": 0}, "structure_from_the_learned_potentials": {"cell_angstrom": [10.5, 10.5, 30.0], "elements": "O Si O Si O O O Si O O Si Si O O Si Si O Si O Si O O O O O O Si O O Si Si O Si O O O O O O O O O Si O Si Si Si Si O O O O O O O O Si Si O O O O Si Si O O Si O O O O Si O O Hf O Hf O O O O O O O Hf Hf O Hf O O O O O O O O O O O Hf O Hf O O O Hf Hf O Hf O Hf O O O O Hf O O O O O Hf Hf Hf O Hf O Hf O O O O O Hf Hf O Hf Hf Hf O Hf O Hf O Ta O O Ta Zr O O O O O O O O O Zr O O O Zr O O Zr Zr O Zr", "tags": "1001101011100111000101100011100111001000000110010111100010001011001111101211211111111112221221112222222121112221222121212221111122212112222111221111111111111111111111111", "positions_angstrom": [[5.485, 1.329, 12.574], [8.084, 5.656, 6.894], [2.458, 1.23, 8.091], [0.354, 1.41, 12.26], [4.206, 6.25, 10.249], [4.621, 7.228, 5.799], [2.535, 2.661, 10.163], [8.967, 0.831, 7.479], [8.137, 10.342, 16.999], [6.151, 8.39, 11.114], [2.532, 3.407, 11.581], [7.81, 8.662, 7.096], [7.625, 8.585, 8.729], [8.466, 6.785, 10.93], [3.021, 6.212, 11.323], [6.723, 9.401, 9.948], [8.011, 5.58, 8.523], [2.859, 3.557, 6.062], [8.404, 7.239, 6.568], [8.788, 3.51, 11.763], [5.014, 1.647, 7.537], [7.997, 8.446, 12.916], [9.571, 2.105, 11.641], [6.356, 9.006, 6.464], [0.539, 3.223, 8.259], [4.599, 8.04, 8.263], [6.482, 1.651, 11.343], [9.22, 4.373, 10.467], [3.314, 6.674, 12.831], [5.016, 5.669, 6.214], [3.93, 6.607, 8.689], [7.266, 0.248, 10.846], [1.22, 7.41, 9.467], [2.103, 4.898, 11.142], [9.648, 1.973, 6.53], [4.716, 5.544, 7.791], [0.848, 0.435, 11.072], [10.43, 6.488, 9.247], [6.643, 5.344, 6.129], [5.637, 10.237, 9.053], [2.336, 6.854, 8.447], [2.965, 3.714, 7.673], [6.07, 1.26, 8.684], [9.128, 4.291, 13.121], [6.386, 8.287, 12.768], [10.417, 3.417, 6.74], [4.815, 8.59, 6.734], [9.093, 7.956, 11.857], [9.85, 0.458, 8.773], [9.465, 9.189, 10.875], [5.991, 6.985, 13.678], [1.439, 2.62, 12.555], [1.868, 7.333, 10.978], [3.967, 4.629, 5.467], [7.546, 1.38, 8.037], [0.984, 8.976, 9.338], [5.918, 0.513, 13.923], [3.644, 0.997, 6.948], [3.87, 9.921, 6.518], [9.304, 4.615, 6.51], [3.678, 3.582, 12.683], [1.226, 3.705, 5.758], [9.027, 5.81, 9.767], [5.892, 7.037, 15.338], [8.76, 9.914, 6.691], [3.258, 1.998, 5.702], [10.5, 10.075, 9.978], [5.616, 9.479, 13.516], [5.771, 2.172, 9.975], [9.9, 9.32, 15.227], [10.328, 7.376, 12.721], [2.073, 2.758, 8.625], [1.17, 3.759, 15.856], [3.233, 9.119, 22.712], [6.818, 3.529, 20.029], [5.118, 0.19, 18.092], [1.481, 8.005, 22.997], [0.25, 9.784, 20.079], [1.665, 7.937, 20.928], [3.354, 4.687, 19.614], [9.541, 6.207, 15.743], [8.655, 2.712, 20.861], [0.574, 8.467, 17.919], [10.297, 1.386, 18.888], [2.974, 6.495, 20.42], [3.214, 2.668, 19.839], [4.791, 7.678, 20.832], [10.232, 0.092, 24.1], [8.48, 4.19, 24.526], [4.979, 4.189, 24.533], [2.149, 2.02, 17.985], [8.483, 1.384, 24.475], [1.483, 9.444, 24.524], [4.526, 2.777, 18.211], [6.081, 5.19, 19.017], [7.906, 0.007, 20.093], [10.23, 9.12, 22.711], [8.48, 9.442, 24.526], [4.981, 6.632, 24.476], [3.232, 5.339, 24.102], [10.228, 1.342, 22.515], [3.233, 0.089, 24.103], [1.478, 6.634, 24.469], [8.625, 7.899, 20.883], [1.477, 1.385, 24.472], [10.398, 7.785, 19.791], [9.587, 0.813, 20.6], [9.315, 2.73, 15.759], [6.731, 0.09, 24.102], [3.234, 3.87, 22.711], [8.479, 2.754, 23.0], [6.36, 8.784, 19.068], [6.727, 3.871, 22.713], [3.233, 1.343, 22.52], [4.982, 9.441, 24.529], [0.251, 2.679, 17.282], [6.726, 6.593, 22.52], [1.341, 3.0, 20.787], [6.729, 9.121, 22.71], [2.536, 1.453, 15.01], [10.231, 6.592, 22.516], [8.48, 8.005, 23.0], [6.73, 5.339, 24.104], [10.17, 4.357, 20.363], [5.067, 2.82, 20.819], [3.903, 1.41, 16.702], [0.838, 5.919, 19.912], [9.05, 0.728, 15.293], [1.484, 4.192, 24.526], [3.232, 6.593, 22.518], [4.984, 1.384, 24.478], [2.957, 0.262, 19.665], [8.482, 6.631, 24.47], [1.272, 10.464, 18.399], [4.65, 4.693, 17.458], [10.232, 3.868, 22.711], [4.981, 8.003, 23.001], [1.483, 2.754, 22.998], [10.232, 5.34, 24.099], [9.973, 3.997, 18.488], [7.22, 6.94, 19.835], [8.223, 5.151, 20.405], [4.98, 2.753, 23.003], [6.73, 1.345, 22.518], [7.026, 0.205, 18.442], [4.533, 7.848, 15.795], [7.192, 7.851, 15.892], [1.58, 7.342, 13.425], [10.094, 4.625, 14.798], [3.297, 7.87, 18.81], [5.8, 5.601, 16.086], [8.687, 7.263, 18.468], [0.061, 0.815, 13.744], [0.343, 0.688, 16.571], [7.108, 2.096, 18.646], [4.078, 3.4, 15.869], [1.935, 9.198, 13.273], [1.547, 7.811, 15.284], [2.875, 7.675, 16.788], [7.505, 0.756, 14.133], [3.058, 5.766, 17.099], [5.196, 0.873, 15.307], [9.051, 7.936, 16.494], [1.339, 5.342, 13.937], [7.277, 2.984, 11.784], [1.429, 10.116, 15.006], [4.389, 9.302, 19.593], [2.683, 9.965, 16.793], [2.691, 3.436, 14.491]]}, "structure_after_r2SCAN": {"cell_angstrom": [10.5, 10.5, 30.0], "elements": "O Si O Si O O O Si O O Si Si O O Si Si O Si O Si O O O O O O Si O O Si Si O Si O O O O O O O O O Si O Si Si Si Si O O O O O O O O Si Si O O O O Si Si O O Si O O O O Si O O Hf O Hf O O O O O O O Hf Hf O Hf O O O O O O O O O O O Hf O Hf O O O Hf Hf O Hf O Hf O O O O Hf O O O O O Hf Hf Hf O Hf O Hf O O O O O Hf Hf O Hf Hf Hf O Hf O Hf O Ta O O Ta Zr O O O O O O O O O Zr O O O Zr O O Zr Zr O Zr", "tags": "1001101011100111000101100011100111001000000110010111100010001011001111101211211111111112221221112222222121112221222121212221111122212112222111221111111111111111111111111", "positions_angstrom": [[5.548, 1.34, 12.575], [8.084, 5.656, 6.894], [2.458, 1.23, 8.091], [0.423, 1.441, 12.223], [4.25, 6.257, 10.233], [4.621, 7.228, 5.799], [2.572, 2.659, 10.143], [8.967, 0.831, 7.479], [8.279, 10.346, 16.897], [6.184, 8.404, 11.112], [2.596, 3.422, 11.546], [7.81, 8.662, 7.096], [7.625, 8.585, 8.729], [8.482, 6.795, 10.935], [3.071, 6.213, 11.306], [6.736, 9.414, 9.94], [8.011, 5.58, 8.523], [2.859, 3.557, 6.062], [8.404, 7.239, 6.568], [8.823, 3.53, 11.748], [5.014, 1.647, 7.537], [8.039, 8.461, 12.912], [9.62, 2.133, 11.648], [6.356, 9.006, 6.464], [0.539, 3.223, 8.259], [4.599, 8.04, 8.263], [6.516, 1.667, 11.325], [9.247, 4.377, 10.44], [3.397, 6.702, 12.792], [5.016, 5.669, 6.214], [3.93, 6.607, 8.689], [7.293, 0.264, 10.818], [1.22, 7.41, 9.467], [2.152, 4.905, 11.103], [9.648, 1.973, 6.53], [4.716, 5.544, 7.791], [0.887, 0.468, 11.025], [10.43, 6.488, 9.247], [6.643, 5.344, 6.129], [5.637, 10.237, 9.053], [2.336, 6.854, 8.447], [2.965, 3.714, 7.673], [6.07, 1.26, 8.684], [9.167, 4.335, 13.087], [6.432, 8.291, 12.759], [10.417, 3.417, 6.74], [4.815, 8.59, 6.734], [9.129, 7.966, 11.854], [9.85, 0.458, 8.773], [9.485, 9.211, 10.88], [6.047, 6.977, 13.648], [1.506, 2.646, 12.52], [1.894, 7.324, 10.971], [3.967, 4.629, 5.467], [7.546, 1.38, 8.037], [0.984, 8.976, 9.338], [6.052, 0.522, 13.897], [3.644, 0.997, 6.948], [3.87, 9.921, 6.518], [9.304, 4.615, 6.51], [3.772, 3.6, 12.608], [1.226, 3.705, 5.758], [9.027, 5.82, 9.766], [5.992, 7.046, 15.31], [8.76, 9.914, 6.691], [3.258, 1.998, 5.702], [10.513, 10.087, 9.971], [5.692, 9.491, 13.525], [5.77, 2.173, 9.973], [10.042, 9.331, 15.154], [10.374, 7.401, 12.705], [2.073, 2.758, 8.625], [1.314, 3.782, 15.765], [3.424, 9.115, 22.597], [7.008, 3.549, 19.942], [5.27, 0.204, 18.036], [1.672, 8.0, 22.882], [0.411, 9.77, 19.973], [1.848, 7.934, 20.818], [3.528, 4.687, 19.503], [9.693, 6.22, 15.696], [8.839, 2.712, 20.75], [0.81, 8.445, 17.828], [10.49, 1.396, 18.818], [3.157, 6.511, 20.308], [3.397, 2.659, 19.772], [5.009, 7.651, 20.723], [10.422, 0.087, 23.985], [8.671, 4.185, 24.411], [5.17, 4.184, 24.419], [2.314, 2.033, 17.892], [8.674, 1.379, 24.36], [1.674, 9.439, 24.409], [4.697, 2.772, 18.147], [6.241, 5.202, 18.955], [8.074, 0.023, 19.986], [10.421, 9.115, 22.596], [8.67, 9.437, 24.411], [5.171, 6.628, 24.362], [3.423, 5.335, 23.987], [10.419, 1.338, 22.401], [3.424, 0.084, 23.988], [1.669, 6.629, 24.354], [8.805, 7.9, 20.784], [1.668, 1.38, 24.358], [10.57, 7.78, 19.679], [9.76, 0.804, 20.5], [9.471, 2.726, 15.688], [6.922, 0.085, 23.988], [3.424, 3.865, 22.596], [8.67, 2.749, 22.885], [6.535, 8.807, 18.976], [6.918, 3.866, 22.598], [3.424, 1.338, 22.405], [5.172, 9.436, 24.415], [0.417, 2.679, 17.194], [6.916, 6.589, 22.406], [1.522, 3.008, 20.688], [6.919, 9.116, 22.595], [2.694, 1.456, 14.93], [10.421, 6.587, 22.401], [8.67, 8.0, 22.885], [6.92, 5.334, 23.989], [10.356, 4.362, 20.269], [5.254, 2.83, 20.725], [4.056, 1.42, 16.656], [1.015, 5.923, 19.804], [9.183, 0.735, 15.214], [1.674, 4.187, 24.411], [3.423, 6.588, 22.404], [5.175, 1.379, 24.364], [3.131, 0.293, 19.583], [8.673, 6.626, 24.355], [1.453, 10.474, 18.326], [4.77, 4.7, 17.43], [10.423, 3.863, 22.596], [5.172, 7.998, 22.886], [1.673, 2.749, 22.884], [10.423, 5.335, 23.984], [10.155, 3.995, 18.4], [7.378, 6.946, 19.766], [8.412, 5.165, 20.295], [5.171, 2.748, 22.888], [6.92, 1.34, 22.404], [7.182, 0.226, 18.347], [4.651, 7.869, 15.775], [7.318, 7.844, 15.818], [1.653, 7.376, 13.357], [10.209, 4.642, 14.728], [3.489, 7.912, 18.74], [5.913, 5.611, 16.054], [8.856, 7.303, 18.38], [0.182, 0.818, 13.695], [0.493, 0.685, 16.501], [7.282, 2.117, 18.546], [4.21, 3.42, 15.822], [2.014, 9.232, 13.188], [1.678, 7.847, 15.207], [2.972, 7.683, 16.744], [7.646, 0.754, 14.04], [3.186, 5.786, 17.052], [5.387, 0.912, 15.298], [9.177, 7.948, 16.417], [1.418, 5.385, 13.858], [7.315, 3.0, 11.748], [1.571, 10.124, 14.948], [4.59, 9.325, 19.536], [2.843, 9.988, 16.719], [2.838, 3.432, 14.446]]}, "run_times": ["melt and quench of 2 cells with the learned potential PET-MAD, 64 runs (169 atoms): 3,575 to 5,745 s each on 4 vCPUs (AMD EPYC).", "r²SCAN relaxation, 128 runs (169 atoms): 101 to 1,097 s each on 16 vCPUs (AMD EPYC, Intel Xeon).", "HSE06 single point, 4 runs (169 atoms): 649 to 826 s each on 16 vCPUs (AMD EPYC, Intel Xeon)."]}